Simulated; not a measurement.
{"material": "amorphous Si₅Se₉₅", "family": "infrared chalcogenide glasses", "design": {"base": "Se", "second": "Si", "second_percent": 5, "third": null, "third_percent": 0, "fourth": null, "fourth_percent": 0}, "nominal_atomic_percent": {"Se": 95.0, "Si": 5.0}, "method": "One cell of this glass, which learned potentials quenched from the melt and DFT then relaxed. One cell's values scatter about the glass's. The melts were cooled under a load, which was chosen to bring six trial glasses near their measured densities. So fast a quench leaves more disorder than a real glass has, and the composition may really crystallise or unmix. VASP then calculated the cells in r²SCAN+rVV10 at one k-point, without spin. A cell counts as relaxed if no force is over 0.15 eV/Å. A learned potential proposes how the ions follow a strain or a field, and directions in which it slides are pinned. That can leave one cell's modulus a fifth too high. The moduli are Voigt's averages, an upper bound. Neighbours are counted within 0.4 Å of the sum of their covalent radii but not across four-membered rings, and their means are over the atoms. The mean bond length averages each kind of bond's median. The formation energy is from the elements' crystals and molecules, whose runs had their own cutoff and k-meshes, with no correction. The electrons' responses are plain r²SCAN's. The spectrum is of independent electrons on a finer mesh, with the empty bands raised by HSE06's shift. Tauc's line is fitted where α is 100,000 to 400,000 per cm. The index is at 1550 nm, from that spectrum alone. The index leaves out the defects' absorption, below the Tauc gap or under 0.25 eV in r²SCAN. A nearly gapless cell's index can be a fifth from the others'.", "check_against_measurements": {"summary": "Against measurements on chalcogenide films and glasses, this method's mean error, and its root-mean-square error in a change, were: density 3% low and 4% (32 cases, and 1 with no value); Young's modulus 14% low and 20% (32 cases); index 7% high and 11% (18 cases); dielectric constant κ 4% high and 24% (8 cases, and 2 with no value); Tauc gap 22% low and 29% (27 cases). Over amorphous materials of all sorts, they were 1% high and 2% for 50 bond lengths, and 1% high and 13% for 53 coordination numbers. Between like materials the Tauc gap did no better than predicting no change. There were too few cases to judge dielectric constant κ. No formation energy or thermal conductivity was compared.", "properties": {"density": {"bar": "met", "least_change_taken_as_resolved": "10%"}, "Young's modulus": {"bar": "missed, with an error in a change of 20%, against a bar of 13% and 44% for predicting no change", "least_change_taken_as_resolved": "22%"}, "refractive index": {"bar": "missed, with an error in a change of 11%, against a bar of 3.5% and 22% for predicting no change", "least_change_taken_as_resolved": "13%"}, "mean bond length": {"bar": "missed, with an error in a change of 2.7% among films, against a bar of 2% and 22% for predicting no change", "least_change_taken_as_resolved": "4%"}, "mean coordination number": {"bar": "missed, with an error in a change of 13% (15% among films), against a bar of 10% and 69% for predicting no change", "least_change_taken_as_resolved": "17%"}}, "failed": {"Tauc gap, between like materials": "an error in a change of 29%, against a bar of 9% and 24% for predicting no change"}}, "atoms_in_the_cell": {"Se": 95, "Si": 5}, "density_g_per_cm3": 4.02, "youngs_modulus_gpa": 11.743, "mean_coordination": 2.1, "mean_bond_length_angstrom": 2.343, "formation_energy_ev_per_atom": 0.019, "static_dielectric_constant": 7.211, "refractive_index": 2.52, "tauc_gap_ev": 1.357, "bulk_modulus_gpa": 9.476, "shear_modulus_gpa": 4.54, "electronic_dielectric_constant": 6.334, "hse06_gap_between_levels_at_gamma_ev": 1.889, "failures": [], "structure_from_the_learned_potential": {"cubic_cell_side_angstrom": 14.626, "positions_angstrom": {"Se": [[2.171, 6.579, 0.747], [12.502, 0.391, 1.548], [1.942, 1.879, 6.19], [7.661, 3.642, 10.207], [2.382, 0.423, 11.475], [3.048, 14.488, 6.855], [1.142, 8.794, 9.904], [14.425, 1.741, 1.411], [1.582, 5.485, 9.578], [13.643, 0.493, 5.222], [7.166, 8.777, 0.87], [2.975, 10.242, 10.263], [10.644, 3.408, 5.292], [10.815, 4.512, 12.999], [5.958, 0.51, 11.645], [9.821, 0.749, 7.606], [5.253, 6.864, 3.058], [7.379, 5.197, 0.694], [7.414, 14.611, 2.876], [4.308, 0.168, 10.069], [12.242, 10.853, 2.754], [1.065, 13.177, 11.133], [8.65, 2.047, 2.598], [4.153, 5.929, 6.644], [4.833, 7.705, 13.25], [9.231, 1.942, 10.856], [0.611, 11.616, 1.132], [7.48, 0.587, 8.041], [12.622, 8.651, 8.214], [13.26, 11.559, 4.732], [11.951, 13.511, 5.12], [1.302, 9.08, 6.194], [8.86, 6.13, 7.663], [2.933, 3.429, 13.058], [4.56, 1.269, 0.967], [2.036, 10.682, 2.894], [1.382, 0.316, 2.431], [2.901, 6.731, 2.98], [8.894, 6.708, 4.014], [6.76, 13.693, 6.469], [2.796, 14.391, 0.65], [1.535, 3.124, 10.115], [14.066, 11.84, 8.16], [14.258, 8.229, 4.729], [11.788, 4.109, 1.569], [6.51, 11.546, 3.103], [9.351, 12.375, 13.308], [5.43, 10.187, 1.503], [7.533, 10.009, 9.187], [9.774, 1.188, 5.32], [4.003, 6.545, 11.342], [13.39, 7.131, 12.288], [3.17, 12.348, 3.941], [10.165, 7.959, 11.205], [12.646, 13.618, 14.296], [7.413, 13.225, 14.345], [12.322, 3.128, 3.682], [4.725, 4.393, 11.808], [5.718, 13.023, 12.792], [14.009, 3.534, 7.43], [12.799, 5.428, 6.581], [7.127, 3.244, 14.14], [10.295, 11.491, 7.069], [11.099, 9.286, 14.596], [11.02, 11.514, 10.342], [10.129, 10.166, 3.47], [4.902, 10.547, 6.418], [2.255, 11.426, 12.151], [6.34, 4.794, 2.831], [14.624, 9.523, 0.337], [12.581, 6.297, 1.417], [5.636, 9.121, 8.083], [9.187, 9.455, 7.594], [1.903, 12.694, 5.989], [1.929, 5.56, 7.281], [7.872, 3.949, 7.926], [2.113, 8.65, 14.235], [10.846, 14.183, 12.908], [7.486, 6.849, 5.935], [10.624, 8.134, 4.628], [3.511, 3.357, 0.69], [3.314, 2.909, 4.61], [7.918, 9.517, 13.394], [14.523, 3.087, 11.779], [5.779, 9.646, 12.358], [11.449, 4.923, 9.608], [13.079, 1.411, 7.38], [12.718, 10.842, 11.869], [10.458, 7.168, 0.71], [14.176, 5.916, 4.711], [6.845, 10.224, 4.949], [9.002, 1.992, 0.322], [12.717, 1.686, 11.071], [4.97, 3.787, 6.021], [5.924, 0.335, 4.612]], "Si": [[11.857, 8.81, 12.468], [0.057, 9.622, 8.056], [11.473, 6.135, 11.54], [11.069, 3.252, 11.117], [12.018, 10.849, 8.429]]}}, "structure_relaxed_by_dft": {"cubic_cell_side_angstrom": 14.669, "positions_angstrom": {"Se": [[2.13, 6.749, 0.641], [12.745, 0.248, 1.755], [1.87, 1.977, 6.33], [7.712, 3.629, 10.315], [2.528, 0.464, 11.557], [2.999, 0.021, 7.04], [1.1, 8.805, 10.002], [14.591, 1.664, 1.485], [1.307, 5.444, 9.468], [13.796, 0.478, 5.17], [6.826, 8.552, 0.949], [3.025, 10.165, 10.223], [9.893, 3.38, 4.841], [10.713, 4.575, 13.039], [6.128, 0.585, 11.892], [9.79, 0.675, 7.457], [5.203, 6.773, 3.18], [7.595, 5.197, 0.872], [7.181, 14.652, 2.672], [4.542, 0.326, 10.245], [12.272, 10.857, 2.838], [1.305, 13.263, 10.97], [8.643, 1.837, 2.023], [4.316, 5.843, 7.039], [4.759, 7.697, 13.069], [9.327, 1.935, 10.815], [0.805, 11.892, 1.237], [7.436, 0.592, 7.93], [12.636, 8.692, 8.255], [13.348, 11.569, 4.794], [12.08, 13.534, 5.16], [1.308, 9.16, 6.294], [8.887, 6.098, 7.766], [2.93, 3.515, 12.814], [4.664, 1.656, 0.945], [2.109, 10.864, 3.042], [1.613, 0.385, 2.547], [2.86, 6.746, 2.877], [9.091, 6.546, 4.07], [6.648, 13.868, 6.261], [3.113, 14.568, 0.81], [1.368, 3.066, 10.036], [14.112, 11.877, 8.281], [14.277, 8.326, 4.845], [11.723, 3.882, 1.484], [6.48, 11.506, 3.053], [9.476, 12.265, 13.535], [5.234, 10.125, 1.576], [7.65, 9.94, 9.185], [9.691, 1.025, 5.18], [3.951, 6.647, 11.109], [13.432, 7.131, 12.398], [3.354, 12.417, 4.157], [10.236, 8.055, 11.285], [12.71, 13.528, 14.524], [7.482, 13.004, 14.532], [11.982, 3.396, 3.771], [4.624, 4.441, 11.405], [5.881, 13.045, 12.875], [13.887, 3.598, 7.475], [12.678, 5.397, 6.498], [6.973, 3.654, 13.947], [10.347, 11.549, 7.117], [11.24, 9.265, 0.067], [11.069, 11.541, 10.458], [10.21, 10.045, 3.574], [5.029, 10.561, 6.469], [2.419, 11.483, 12.056], [6.3, 4.721, 2.829], [0.116, 9.806, 0.486], [12.447, 6.081, 1.341], [5.776, 9.051, 8.063], [9.287, 9.484, 7.525], [2.017, 12.798, 6.154], [2.013, 5.63, 7.244], [7.872, 3.914, 8.022], [2.14, 8.849, 14.242], [10.866, 14.178, 13.222], [7.636, 6.816, 5.956], [10.833, 7.984, 4.624], [3.469, 3.619, 0.426], [3.299, 3.038, 4.785], [7.93, 9.275, 13.648], [14.608, 3.075, 11.881], [5.965, 9.579, 12.347], [11.62, 4.953, 9.717], [13.068, 1.448, 7.253], [12.79, 10.898, 11.952], [10.397, 7.177, 0.66], [14.208, 6.012, 4.773], [6.929, 10.255, 4.924], [8.583, 1.903, 14.396], [12.744, 1.692, 11.354], [5.036, 3.701, 6.186], [5.836, 0.563, 4.492]], "Si": [[11.939, 8.856, 12.567], [0.037, 9.653, 8.149], [11.497, 6.186, 11.63], [11.119, 3.291, 11.206], [12.053, 10.895, 8.515]]}}, "run_times": ["melt and quench on a learned NEP in LAMMPS, and an anneal on PET-MAD-S 1.6, 6 runs (100 atoms): 968 to 1,345 s each on 4 vCPUs (AMD EPYC, Intel Xeon).", "r²SCAN+rVV10 relaxation in VASP, 6 runs (100 atoms): 877 to 1,584 s each on 16 vCPUs (AMD EPYC).", "r²SCAN response to a field in VASP, 4 runs (100 atoms): 1,037 to 2,839 s each on 16 vCPUs (AMD EPYC, Intel Xeon).", "r²SCAN+rVV10 force constants in VASP, 4 runs (100 atoms): 476 to 818 s each on 16 vCPUs (AMD EPYC).", "r²SCAN+rVV10 elastic constants in VASP, 6 runs (100 atoms): 676 to 1,878 s each on 16 vCPUs (AMD EPYC, Intel Xeon).", "HSE06 levels in VASP, 4 runs (100 atoms): 166 to 210 s each on 16 vCPUs (AMD EPYC, Intel Xeon).", "r²SCAN optical spectrum in VASP, 4 runs (100 atoms): 440 to 597 s each on 16 vCPUs (AMD EPYC, Intel Xeon)."]}